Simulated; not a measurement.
{"material": "amorphous Ta₄₀Ge₃₂W₂₈ oxide", "family": "optical oxide films and glasses", "design": {"base": "Ge", "second": "W", "second_percent": 28, "third": "Ta", "third_percent": 40, "fourth": null, "fourth_percent": 0}, "nominal_atomic_percent": {"Ge": 9.2, "O": 71.26, "Ta": 11.49, "W": 8.05}, "method": "One cell of this glass, which learned potentials quenched from the melt and DFT then relaxed. One cell's values scatter about the glass's. Springs kept the hot anions from pairing. So fast a quench leaves more disorder than a real glass has, and the composition may really crystallise or unmix. VASP then calculated the cells in r²SCAN+rVV10 at one k-point, without spin. A cell counts as relaxed if no force is over 0.15 eV/Å. A learned potential proposes how the ions follow a strain or a field, and directions in which it slides are pinned. That can leave one cell's modulus a fifth too high. The moduli are Voigt's averages, an upper bound. Neighbours are counted within 1.32 times the cation's usual distance to its three nearest anions, and their means are over the cations. The mean bond length averages each kind of bond's median. The formation energy is from the elements' crystals and molecules, whose runs had their own cutoff and k-meshes, with no correction. The electrons' responses are plain r²SCAN's. The spectrum is of independent electrons on a finer mesh, with the empty bands raised by HSE06's shift. Tauc's line is fitted where α is 30,000 to 200,000 per cm, and no gap is given where it ends well below the cells' lowest transitions. The index is at 633 nm, from ε∞ in a finite field, with that spectrum's dispersion.", "check_against_measurements": {"summary": "Against measurements on dense films and bulk glasses of oxides and oxynitrides, this method's mean error, and its root-mean-square error in a change, were: density 1% low and 5% (45 cases); Young's modulus 18% low and 21% (29 cases); index 1% high and 3% (34 cases); dielectric constant κ 3% low and 37% (76 cases); Tauc gap 13% low and 23% (31 cases, and 1 with no value). Over amorphous materials of all sorts, they were 1% high and 2% for 50 bond lengths, and 1% high and 13% for 53 coordination numbers. No formation energy or thermal conductivity was compared.", "properties": {"density": {"bar": "met", "least_change_taken_as_resolved": "12%"}, "Young's modulus": {"bar": "missed, with an error in a change of 21% (23% among films), against a bar of 11% and 64% for predicting no change", "least_change_taken_as_resolved": "26%"}, "refractive index": {"bar": "missed, with an error in a change of 4.1% among films, against a bar of 3.5% and 19% for predicting no change", "least_change_taken_as_resolved": "7%"}, "dielectric constant κ": {"bar": "missed, with an error in a change of 37% (45% among films), against a bar of 15% and 90% for predicting no change", "least_change_taken_as_resolved": "57%"}, "Tauc gap": {"bar": "missed, with an error in a change of 23%, against a bar of 9% and 39% for predicting no change", "least_change_taken_as_resolved": "26%"}, "mean bond length": {"bar": "missed, with an error in a change of 2.7% among films, against a bar of 2% and 22% for predicting no change", "least_change_taken_as_resolved": "4%"}, "mean coordination number": {"bar": "missed, with an error in a change of 13% (15% among films), against a bar of 10% and 69% for predicting no change", "least_change_taken_as_resolved": "17%"}}}, "atoms_in_the_cell": {"Ge": 10, "O": 69, "Ta": 10, "W": 8}, "density_g_per_cm3": 5.69, "mean_coordination": 4.821, "mean_bond_length_angstrom": 1.853, "formation_energy_ev_per_atom": -2.316, "static_dielectric_constant": 10.791, "refractive_index": 1.883, "tauc_gap_ev": 4.117, "electronic_dielectric_constant": 3.404, "hse06_gap_between_levels_at_gamma_ev": 4.384, "failures": ["It gave no elastic constants. They came out unstable, which this method's noise can cause."], "structure_from_the_learned_potential": {"cubic_cell_side_angstrom": 11.475, "positions_angstrom": {"Ge": [[3.114, 4.971, 1.418], [4.853, 2.725, 2.734], [2.292, 0.916, 9.829], [11.271, 1.464, 8.413], [8.749, 3.016, 9.303], [0.092, 8.682, 2.072], [11.214, 6.129, 4.184], [11.394, 0.052, 3.731], [5.436, 8.994, 4.299], [4.174, 3.79, 7.459]], "O": [[10.881, 4.429, 6.917], [6.901, 9.904, 4.219], [5.332, 0.292, 5.274], [5.795, 11.287, 10.96], [0.814, 2.328, 7.296], [3.772, 2.039, 3.924], [7.648, 9.147, 1.527], [2.846, 11.399, 11.137], [9.8, 6.144, 5.174], [10.44, 2.587, 9.455], [7.773, 9.71, 9.444], [4.54, 4.423, 2.501], [6.433, 2.152, 3.438], [4.059, 9.946, 7.536], [7.367, 5.602, 5.993], [3.95, 9.889, 4.254], [7.746, 1.649, 9.674], [10.89, 3.256, 0.837], [3.021, 0.539, 6.234], [8.41, 3.737, 7.777], [3.67, 0.936, 8.787], [4.677, 5.526, 5.271], [9.015, 3.541, 5.133], [0.642, 2.999, 4.641], [5.068, 2.381, 7.002], [1.391, 8.123, 10.91], [11.056, 4.865, 2.969], [3.782, 6.675, 0.886], [1.596, 2.4, 10.488], [10.421, 8.319, 9.155], [3.752, 4.194, 11.378], [9.906, 0.571, 7.697], [1.583, 5.218, 0.427], [1.309, 5.627, 9.213], [8.416, 4.207, 10.565], [2.981, 0.094, 2.363], [10.382, 10.979, 5.073], [2.791, 3.965, 6.345], [8.373, 0.065, 2.777], [10.312, 8.723, 0.859], [8.586, 11.228, 11.3], [5.408, 4.933, 7.79], [2.479, 5.8, 2.961], [3.25, 3.714, 8.895], [0.823, 0.235, 9.111], [3.762, 8.522, 10.028], [2.828, 7.559, 5.062], [5.641, 11.333, 2.539], [1.892, 3.261, 2.074], [6.336, 0.014, 8.205], [10.725, 6.169, 10.813], [8.701, 5.944, 1.378], [11.301, 7.7, 3.48], [1.808, 8.714, 1.851], [7.852, 0.577, 5.483], [8.737, 9.314, 6.973], [4.734, 1.876, 1.196], [1.448, 11.374, 4.415], [10.914, 10.323, 2.541], [10.991, 1.515, 2.891], [1.556, 8.313, 8.236], [4.346, 9.535, 1.021], [8.161, 7.18, 10.358], [4.008, 7.06, 7.596], [5.67, 8.053, 5.731], [4.951, 7.61, 3.243], [9.198, 6.422, 7.772], [6.763, 7.446, 8.103], [1.001, 5.566, 5.274]], "Ta": [[3.1, 8.293, 0.48], [4.678, 0.552, 7.169], [8.998, 10.196, 1.335], [5.887, 6.476, 6.773], [0.435, 7.27, 9.634], [4.197, 0.033, 1.02], [9.1, 11.033, 6.364], [3.355, 0.217, 4.368], [8.597, 7.982, 8.472], [2.171, 4.206, 10.352]], "W": [[3.742, 6.506, 4.091], [3.348, 8.518, 8.288], [6.858, 0.348, 3.765], [0.964, 3.844, 6.117], [7.176, 11.336, 9.883], [0.16, 3.217, 2.371], [8.995, 5.843, 11.186], [9.03, 4.796, 6.289]]}}, "structure_relaxed_by_dft": {"cubic_cell_side_angstrom": 11.425, "positions_angstrom": {"Ge": [[3.096, 4.988, 1.376], [4.854, 2.753, 2.702], [2.274, 0.864, 9.791], [11.213, 1.442, 8.385], [8.703, 3.026, 9.266], [0.093, 8.648, 2.065], [11.218, 6.127, 4.201], [11.344, 0.055, 3.731], [5.421, 8.944, 4.254], [4.199, 3.743, 7.44]], "O": [[10.845, 4.37, 6.896], [6.89, 9.857, 4.168], [5.324, 0.295, 5.231], [5.757, 11.262, 10.921], [0.838, 2.279, 7.271], [3.78, 2.065, 3.9], [7.548, 9.159, 1.46], [2.824, 11.273, 11.088], [9.813, 6.17, 5.212], [10.397, 2.596, 9.415], [7.738, 9.654, 9.434], [4.524, 4.455, 2.481], [6.44, 2.177, 3.394], [4.035, 9.885, 7.434], [7.357, 5.603, 5.948], [3.929, 9.836, 4.221], [7.686, 1.666, 9.639], [10.785, 3.287, 0.845], [3.031, 0.575, 6.188], [8.358, 3.701, 7.716], [3.668, 0.894, 8.762], [4.656, 5.473, 5.258], [9.01, 3.568, 5.056], [0.634, 2.989, 4.609], [5.118, 2.345, 6.998], [1.383, 8.103, 10.842], [11.028, 4.887, 2.973], [3.769, 6.662, 0.856], [1.567, 2.345, 10.449], [10.355, 8.313, 9.148], [3.722, 4.173, 11.303], [9.832, 0.555, 7.686], [1.556, 5.208, 0.403], [1.264, 5.576, 9.135], [8.38, 4.209, 10.533], [2.905, 0.12, 2.34], [10.331, 10.894, 5.063], [2.828, 3.886, 6.308], [8.323, 0.072, 2.751], [10.225, 8.644, 0.884], [8.587, 11.223, 11.232], [5.43, 4.887, 7.787], [2.436, 5.776, 2.94], [3.223, 3.665, 8.847], [0.799, 0.188, 9.075], [3.765, 8.492, 9.943], [2.83, 7.538, 5.031], [5.541, 11.326, 2.573], [1.864, 3.226, 2.054], [6.342, 11.41, 8.147], [10.678, 6.162, 10.806], [8.645, 5.926, 1.456], [11.318, 7.71, 3.519], [1.811, 8.693, 1.826], [7.825, 0.6, 5.449], [8.684, 9.231, 6.952], [4.707, 1.893, 1.168], [1.444, 11.347, 4.437], [10.875, 10.29, 2.517], [10.904, 1.509, 2.888], [1.532, 8.279, 8.173], [4.364, 9.498, 1.042], [8.124, 7.171, 10.363], [3.963, 6.967, 7.543], [5.651, 8.016, 5.702], [4.949, 7.545, 3.206], [9.167, 6.365, 7.785], [6.701, 7.413, 8.098], [1.055, 5.539, 5.291]], "Ta": [[3.102, 8.292, 0.448], [4.673, 0.521, 7.143], [8.938, 10.164, 1.321], [5.864, 6.432, 6.741], [0.409, 7.236, 9.583], [4.18, 0.041, 1.028], [9.038, 10.957, 6.348], [3.362, 0.232, 4.313], [8.532, 7.937, 8.47], [2.12, 4.166, 10.285]], "W": [[3.723, 6.454, 4.066], [3.324, 8.458, 8.205], [6.826, 0.372, 3.775], [0.993, 3.805, 6.101], [7.155, 11.295, 9.854], [0.134, 3.214, 2.374], [8.952, 5.833, 11.207], [9.018, 4.787, 6.26]]}}, "run_times": ["melt and quench on the learned potential PET-MAD-S 1.6 (with VASP's single points, to correct its pressure), 6 runs (97 to 101 atoms): 8,297 to 16,114 s each on 4 vCPUs (AMD EPYC).", "r²SCAN+rVV10 relaxation in VASP, 6 runs (97 to 101 atoms): 1,076 to 2,861 s each on 16 vCPUs (AMD EPYC, Intel Xeon).", "r²SCAN response to a field in VASP, 4 runs (97 to 101 atoms): 2,425 to 4,996 s each on 16 vCPUs (AMD EPYC, Intel Xeon).", "r²SCAN+rVV10 force constants in VASP, 4 runs (97 to 101 atoms): 1,440 to 3,104 s each on 16 vCPUs (AMD EPYC, Intel Xeon).", "r²SCAN+rVV10 elastic constants in VASP, 5 runs (101 atoms): 1,827 to 4,328 s each on 16 vCPUs (AMD EPYC, Intel Xeon).", "HSE06 levels in VASP, 4 runs (97 to 101 atoms): 291 to 429 s each on 16 vCPUs (AMD EPYC, Intel Xeon).", "r²SCAN optical spectrum in VASP, 4 runs (97 to 101 atoms): 677 to 1,392 s each on 16 vCPUs (AMD EPYC, Intel Xeon).", "r²SCAN response to a field in VASP (again, by damped steps, as the Born charges had missed their sum rule), 2 runs (97 to 101 atoms): 3,549 to 6,529 s each on 16 vCPUs (AMD EPYC).", "r²SCAN+rVV10 elastic constants in VASP, with no result: 1,740 s on 16 vCPUs (Intel Xeon)."]}